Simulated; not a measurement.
{"formula": "SrYF5", "space_group": "C2/c", "property": "infrared spectrum", "method": {"name": "r²SCAN, from the harmonic vibrations at Γ and the Born charges", "program": "dft", "known_error": "In our tests of r²SCAN on 200 measured infrared and Raman lines of 41 crystals, half of the frequencies were within 1.6% and nine in ten within 7%, soft ones worst, but no intensity was compared with a measurement."}, "notes": ["By symmetry, the optical modes are 9Ag + 12Bg, seen in Raman spectra alone; and 8Au + 10Bu, seen in infrared spectra alone.", "Only a few kinds of bond are examined in naming a mode's motion, so it may also stretch others.", "The lines are at their harmonic, transverse frequencies. Stability away from Γ wasn't calculated. Intensities are areas, averaged over directions and for a mole of the formula as it's written. A relative one has the largest as 100, and is null where symmetry forbids the line. Brackets give the direction of the field that is absorbed. Only the main shares of the kinetic energy are given.", "The remaining notes are on the crystal's structure and ground state.", "The gap of a halide in r²SCAN is typically 25 to 35% too narrow, by our tests."], "caution": "Some of these results are doubtful; see the notes after them.", "values": {"infrared_active_lines": 18, "strongest_line_cm-1": 211, "its_intensity_km_per_mol": 306, "total_intensity_km_per_mol": 1866, "highest_polar_longitudinal_frequency_cm-1": 512, "lines": [{"frequency_cm-1": 38, "symmetry": "Bu (⊥ b)", "relative_intensity": 22, "raman_active": false, "kinetic_energy": "F 53%, Sr 40%"}, {"frequency_cm-1": 71, "symmetry": "Bg", "relative_intensity": null, "raman_active": true, "kinetic_energy": "Sr 44%, F 31%, Y 26%"}, {"frequency_cm-1": 111, "symmetry": "Bg", "relative_intensity": null, "raman_active": true, "kinetic_energy": "Sr 52%, Y 26%, F 22%"}, {"frequency_cm-1": 128, "symmetry": "Bg", "relative_intensity": null, "raman_active": true, "kinetic_energy": "Sr 59%, Y 21%, F 21%"}, {"frequency_cm-1": 131, "symmetry": "Bu (⊥ b)", "relative_intensity": 22, "raman_active": false, "kinetic_energy": "Sr 54%, F 33%"}, {"frequency_cm-1": 133, "symmetry": "Ag", "relative_intensity": null, "raman_active": true, "kinetic_energy": "Sr 85%"}, {"frequency_cm-1": 140, "symmetry": "Bu (⊥ b)", "relative_intensity": 1, "raman_active": false, "kinetic_energy": "F 76%, Y 16%"}, {"frequency_cm-1": 141, "symmetry": "Bg", "relative_intensity": null, "raman_active": true, "kinetic_energy": "F 54%, Y 36%"}, {"frequency_cm-1": 155, "symmetry": "Au (∥ b)", "relative_intensity": 31, "raman_active": false, "kinetic_energy": "Sr 60%, F 27%"}, {"frequency_cm-1": 158, "symmetry": "Bg", "relative_intensity": null, "raman_active": true, "kinetic_energy": "F 74%, Sr 22%"}, {"frequency_cm-1": 170, "symmetry": "Bu (⊥ b)", "relative_intensity": 20, "raman_active": false, "kinetic_energy": "F 69%, Sr 23%"}, {"frequency_cm-1": 183, "symmetry": "Ag", "relative_intensity": null, "raman_active": true, "kinetic_energy": "F 78%, Y 16%"}, {"frequency_cm-1": 209, "symmetry": "Ag", "relative_intensity": null, "raman_active": true, "kinetic_energy": "F 60%, Y 37%"}, {"frequency_cm-1": 211, "symmetry": "Bu (⊥ b)", "relative_intensity": 100, "raman_active": false, "kinetic_energy": "F 61%, Y 38%"}, {"frequency_cm-1": 212, "symmetry": "Bg", "relative_intensity": null, "raman_active": true, "kinetic_energy": "F 93%"}, {"frequency_cm-1": 216, "symmetry": "Au (∥ b)", "relative_intensity": 16, "raman_active": false, "kinetic_energy": "F 96%"}, {"frequency_cm-1": 222, "symmetry": "Au (∥ b)", "relative_intensity": 18, "raman_active": false, "kinetic_energy": "F 97%"}, {"frequency_cm-1": 247, "symmetry": "Bu (⊥ b)", "relative_intensity": 26, "raman_active": false, "kinetic_energy": "F 90%"}, {"frequency_cm-1": 253, "symmetry": "Bg", "relative_intensity": null, "raman_active": true, "kinetic_energy": "F 66%, Y 25%"}, {"frequency_cm-1": 258, "symmetry": "Au (∥ b)", "relative_intensity": 30, "raman_active": false, "kinetic_energy": "F 73%, Y 26%"}, {"frequency_cm-1": 262, "symmetry": "Ag", "relative_intensity": null, "raman_active": true, "kinetic_energy": "F 99%"}, {"frequency_cm-1": 266, "symmetry": "Bg", "relative_intensity": null, "raman_active": true, "kinetic_energy": "F 73%, Y 26%"}, {"frequency_cm-1": 267, "symmetry": "Bu (⊥ b)", "relative_intensity": 39, "raman_active": false, "kinetic_energy": "F 85%, Y 15%", "motion": "stretches Y–F"}, {"frequency_cm-1": 287, "symmetry": "Ag", "relative_intensity": null, "raman_active": true, "kinetic_energy": "F 94%"}, {"frequency_cm-1": 293, "symmetry": "Bu (⊥ b)", "relative_intensity": 86, "raman_active": false, "kinetic_energy": "F 75%, Y 24%", "motion": "stretches Y–F"}, {"frequency_cm-1": 302, "symmetry": "Au (∥ b)", "relative_intensity": 75, "raman_active": false, "kinetic_energy": "F 88%"}, {"frequency_cm-1": 312, "symmetry": "Bg", "relative_intensity": null, "raman_active": true, "kinetic_energy": "F 89%", "motion": "stretches Y–F"}, {"frequency_cm-1": 312, "symmetry": "Ag", "relative_intensity": null, "raman_active": true, "kinetic_energy": "F 96%"}, {"frequency_cm-1": 323, "symmetry": "Au (∥ b)", "relative_intensity": 3, "raman_active": false, "kinetic_energy": "F 97%", "motion": "stretches Y–F"}, {"frequency_cm-1": 345, "symmetry": "Bg", "relative_intensity": null, "raman_active": true, "kinetic_energy": "F 87%", "motion": "stretches Y–F"}, {"frequency_cm-1": 354, "symmetry": "Bu (⊥ b)", "relative_intensity": 56, "raman_active": false, "kinetic_energy": "F 92%", "motion": "stretches Y–F"}, {"frequency_cm-1": 357, "symmetry": "Ag", "relative_intensity": null, "raman_active": true, "kinetic_energy": "F 97%", "motion": "stretches Y–F"}, {"frequency_cm-1": 365, "symmetry": "Bg", "relative_intensity": null, "raman_active": true, "kinetic_energy": "F 97%", "motion": "stretches Y–F"}, {"frequency_cm-1": 370, "symmetry": "Au (∥ b)", "relative_intensity": 18, "raman_active": false, "kinetic_energy": "F 94%", "motion": "stretches Y–F"}, {"frequency_cm-1": 383, "symmetry": "Bu (⊥ b)", "relative_intensity": 28, "raman_active": false, "kinetic_energy": "F 96%", "motion": "stretches Y–F"}, {"frequency_cm-1": 394, "symmetry": "Bg", "relative_intensity": null, "raman_active": true, "kinetic_energy": "F 94%", "motion": "stretches Y–F"}, {"frequency_cm-1": 399, "symmetry": "Ag", "relative_intensity": null, "raman_active": true, "kinetic_energy": "F 77%, Y 22%", "motion": "stretches Y–F"}, {"frequency_cm-1": 418, "symmetry": "Ag", "relative_intensity": null, "raman_active": true, "kinetic_energy": "F 96%", "motion": "stretches Y–F"}, {"frequency_cm-1": 466, "symmetry": "Au (∥ b)", "relative_intensity": 19, "raman_active": false, "kinetic_energy": "F 93%", "motion": "stretches Y–F"}]}, "structure": {"cell": {"a": 4.289, "b": 15.66, "c": 5.673, "beta": 93.2}, "sites": [["Sr", "4e", 0, 0.1766, 0.25], ["Y", "4e", 0, 0.4239, 0.25], ["F", "4e", 0, 0.8757, 0.25], ["F", "8f", 0.0081, 0.3106, 0.0007], ["F", "8f", 0.2354, 0.4617, 0.6028]], "relaxed_in": "r²SCAN", "starting_structure": "a calculated one, made by putting other elements into a structure from the Materials Project or the Crystallography Open Database and relaxing it with the learned potential PET-OMat"}, "ground_state": {"method": "r²SCAN", "program": "dft", "energy_above_hull_meV_per_atom": 16, "magnetic_order": "none"}, "notes_on_the_results": {"notes": ["The second strongest line, at 293 cm⁻¹, is 86% as strong as the strongest, so a small error could make them change places.", "The Born charges, as means over directions and each element's atoms, are 2.51 for Sr, 3.61 for Y and −1.22 for F. A line's dipole needn't follow from the mean Born charges, since their principal values run from −1.86 to −0.76 for F."]}, "run_times": {"this_property": ["r²SCAN DFPT Γ-point phonons, permittivity and Born charges with their ground state (14 atoms, 48 k-points, further k-points of its own for the field's response): 29 s on 16 vCPUs (AMD EPYC)."]}}